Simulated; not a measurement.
{"film": "amorphous Y₂Si₂O₇", "guest": "Li", "charge": "+1", "method": "Plane-wave PAW DFT in our DFT code, at Γ, in fixed periodic cells with one added atom of the guest. Many starts were proposed by a learned potential, and r²SCAN found every structure here, with a cutoff of 330 eV, coarse grids and a held total spin. Energies are single points at those structures, with a free spin and the program's search for lower electronic states, in r²SCAN, r²SCAN+rVV10 and PBEsol at 570 eV, and in HSE06 and DD-PBE0 at 510 eV. (The cutoffs are smooth, and the program's warnings quote their upper ends, 10% higher.) Another method may prefer another site, spin or path than r²SCAN's. DD-PBE0 is PBE0 with 1/ε∞ of exact exchange, here 0.32. A full shell with a wide gap was tested for a magnetic state only in r²SCAN. There is no spin–orbit coupling, and no thermal or zero-point term. A cell's highest filled and lowest empty Kohn–Sham levels are given where they lie at the guest, shifted for its images, which can put them outside the gap.", "cells": "The film is modelled by 5 periodic cells, with no surface, which were chosen from 8 for a low energy and a wide gap. They were quenched from the melt, with springs to keep hot anions from pairing: 5 by the learned potential NEP89, under 1 GPa, at a median of about 9 K/ps. The learned potential PET-MAD-S 1.6 then annealed each briefly and kept whichever of 210 or more local disturbances lowered it, and r²SCAN+rVV10 relaxed it to zero stress. This record uses 2 of them.", "check_against_measurements": "This film and charge haven't been checked. In the method's main check, which it missed, singly charged ions' barriers in SiO₂ and As₂Se₃ were about a quarter too low. Six looser comparisons were from 56% too low to 31% too high, and four disputed or doubtful measurements were missed by factors of 2 to 9.", "known_errors": "Cells' barriers scatter by a median 21% of their mean. A missed chain leaves a barrier too high, and a missed site too low. Searched twice as hard from another seed, 11 barriers under 2.8 eV moved by a mean of 7% (37% at worst). Higher ones are usually too high: 11 moved by a mean of 12% (39% at worst), mostly downwards. The RPA, at r²SCAN's structures, differed from 113 full shells' barriers by a mean of 4%, and VASP's r²SCAN from 14 barriers by 1%. In cells four times as large, 9 barriers at charge +1 moved by a mean of 1.4%, and 3 other saddles weren't found again. Real films have rarer and deeper traps, and other defects, than a few small cells do.", "film_alone": {"atoms_in_a_cell": {"O": 70, "Si": 20, "Y": 20}, "density_g_per_cm3": 4.04, "r²SCAN_permittivity_at_Γ_as_a_median_of_three_cells": {"static": 10.99, "optical": 3.09}, "gap_at_Γ_eV": {"r²SCAN": 4.9, "r²SCAN+rVV10": 4.79, "PBEsol": 4.26, "HSE06": 6.02, "DD-PBE0": 7.46}}, "definitions": "A cell's barrier is the highest top on the lowest chain of hops found that takes the guest from its lowest site to a site at least 10 Å away, and counts from the lowest site. The search, in r²SCAN, pulled the guest from the low sites in many directions, ran elastic bands between some of them, converged the saddles that mattered, and relaxed to both sides of each. The other methods were run only at the first site and r²SCAN's one or two highest tops, so they can miss their own highest. It's that atom's own barrier, with no field and no other defect. The charge is the whole cell's, and the barrier has no correction for its images. The film's strain energy is that of its atoms as they stand, with the guest taken away, over the untouched film. Its lasting change compares the last site with the first, each emptied and relaxed. Two of the film's atoms count as bonded up to 0.33 Å over their covalent radii's sum, unless both are Si, Ge, B or P and they share two or more N, O or C neighbours. A bond is listed as broken or made only if their distance also changes by over 0.5 Å, and a metal's contacts with metals, Si or Ge aren't listed.", "this_charge's_mean_energy_over_the_stablest_at_mid-gap_eV": {"r²SCAN": 0.0, "HSE06": 0.0}, "mean_barrier_eV": {"r²SCAN": 1.51, "r²SCAN+rVV10": 1.52, "PBEsol": 1.42, "HSE06": 1.48, "DD-PBE0": 1.49}, "methods_spread_percent_of_r²SCAN's": 7, "methods_agree_on_the_cells'_order": true, "rates": {"about": "log₁₀ of the rate a second of such a move, from each method's mean barrier, with an assumed prefactor of 10¹³ a second, no field, and the film and the charge unchanged. An error of 0.2 eV is 1.5 powers of ten at 400 °C.", "100 °C": {"r²SCAN": -7.4, "r²SCAN+rVV10": -7.5, "PBEsol": -6.2, "HSE06": -7.0, "DD-PBE0": -7.1, "r²SCAN's_slowest_and_fastest_cells": [-10.8, -4.2]}, "400 °C": {"r²SCAN": 1.7, "r²SCAN+rVV10": 1.6, "PBEsol": 2.4, "HSE06": 1.9, "DD-PBE0": 1.8, "r²SCAN's_slowest_and_fastest_cells": [-0.2, 3.5]}}, "by_cell": {"cell 1": {"search": "157 pulls and 10 bands met 29 sites and 13 converged saddles, in 4,429 force calls, of which the last 3,634 gained little or nothing.", "barrier_eV": {"r²SCAN": 1.76, "r²SCAN+rVV10": 1.76, "PBEsol": 1.67, "HSE06": 1.74, "DD-PBE0": 1.74, "RPA on r²SCAN's orbitals, at Γ only, with a screening cutoff of 400 eV": 1.73}, "r²SCAN": {"lowest_site": {"film's_bonds_changed": "none", "neighbours_Å": "O 1.87, O 1.94, O 2.01, O 2.37", "guest's_Bader_charge_e": 0.91, "cell's_moment_μB": 0, "film's_strain_energy_eV": 0.68, "atoms_within_3.6_Å_of_the_guest_xyz": "O -1.85 0.26 0.06; O 0.30 1.52 1.17; O 0.39 0.35 -1.94; O 2.24 -0.13 0.76; Si 1.89 1.32 1.45; Si -2.61 0.74 1.38; Y -2.11 0.87 -2.03; Si 1.28 1.62 -2.42; Y 2.56 -0.94 -1.70; O 1.00 -2.38 -2.17; Y -0.26 0.38 3.37; O 0.48 -1.72 2.91; O -2.27 -0.23 2.62; O -1.99 -1.28 -2.56; O 0.86 2.98 -1.68; Y -0.53 3.50 0.08"}, "highest_top": {"distance_from_the_lowest_site_Å": 4.0, "film's_bonds_changed_since_then": "none", "neighbours_Å": "O 1.73, O 1.79, O 2.16, O 2.42", "guest's_Bader_charge_e": 0.89, "cell's_moment_μB": 0, "film's_strain_energy_eV": 1.21, "atoms_within_3.6_Å_of_the_guest_xyz": "O 1.54 0.79 0.07; O -1.56 -0.76 -0.46; O -1.33 1.68 -0.25; O 0.30 -2.40 -0.12; Si -2.44 0.57 0.07; Si -1.27 -2.29 0.15; Y 0.45 2.16 -1.61; Y 2.43 -1.05 0.89; O 0.81 0.42 -2.91; O -1.49 -2.40 1.74; O -2.90 0.34 1.59; O 2.62 -1.79 -1.21"}, "hops": [{"top_eV": 1.76, "neighbours_at_the_top_Å": "O 1.73, O 1.79, O 2.16, O 2.42", "next_site_eV": 0.44, "neighbours_there_Å": "O 1.87, O 1.96, O 1.99, O 2.11, O 2.40, O 2.52", "guest_moves_Å": 5.4, "film's_largest_move_Å": 0.3, "lesser_sites_passed": 1}, {"top_eV": 1.34, "neighbours_at_the_top_Å": "O 1.91, O 1.94, O 1.95, O 2.36", "next_site_eV": 0.53, "neighbours_there_Å": "O 1.97, O 2.00, O 2.04, O 2.07", "guest_moves_Å": 4.9, "film's_largest_move_Å": 0.3, "lesser_sites_passed": 1}], "film's_bonds_changed_at_the_end": "none", "lasting_change_in_the_film_eV": 0.0}}, "cell 2": {"search": "231 pulls and 3 bands met 80 sites and 11 converged saddles, in 6,269 force calls, of which the last 3,972 gained little or nothing.", "barrier_eV": {"r²SCAN": 1.27, "r²SCAN+rVV10": 1.28, "PBEsol": 1.17, "HSE06": 1.22, "DD-PBE0": 1.24}, "r²SCAN": {"lowest_site": {"film's_bonds_changed": {"broken": {"Y–O": 11, "Si–O": 2}, "made": {"Y–O": 11, "Si–O": 2}}, "neighbours_Å": "O 1.87, O 1.94, O 1.96, O 2.09", "guest's_Bader_charge_e": 0.9, "cell's_moment_μB": 0, "film's_strain_energy_eV": 0.39, "atoms_within_3.6_Å_of_the_guest_xyz": "O 1.46 0.25 -1.14; O 0.99 -1.10 1.25; O -0.74 1.43 1.11; O -1.71 0.59 -1.05; Si -2.02 1.72 0.10; Si 1.99 1.76 -1.16; O 1.07 2.72 -0.12; O -0.76 -1.22 -2.56; Y 2.04 -2.06 -0.59; Si 0.40 2.59 1.45; Si 0.22 -1.44 2.64; Si -1.58 0.23 -2.63; O 0.13 -3.36 0.03; O -1.38 -1.70 2.74; O 1.44 2.04 2.52"}, "highest_top": {"distance_from_the_lowest_site_Å": 6.4, "film's_bonds_changed_since_then": {"broken": {"Y–O": 6}, "made": {"Y–O": 4}}, "neighbours_Å": "O 1.71, O 1.77, O 1.80", "guest's_Bader_charge_e": 0.89, "cell's_moment_μB": 0, "film's_strain_energy_eV": 1.23, "atoms_within_3.6_Å_of_the_guest_xyz": "O -0.29 -1.07 -1.30; O -0.31 0.37 1.70; O 0.25 1.76 -0.25; Si -0.28 1.96 1.26; Si 0.00 -2.55 -0.65; O -0.48 -2.70 0.87; Si 0.07 -0.58 2.95; Y 1.64 -0.49 -2.64; O 1.63 -2.63 -0.58; O 1.46 -1.31 2.58; O -3.17 0.18 1.21; O -1.77 2.46 1.60; O 0.34 1.11 -3.26; O 3.33 -0.55 -1.22"}, "hops": [{"top_eV": 1.08, "neighbours_at_the_top_Å": "O 1.77, O 1.82, O 1.93, O 2.10", "next_site_eV": 0.45, "neighbours_there_Å": "O 1.85, O 1.89, O 1.92, O 2.36", "guest_moves_Å": 3.2, "film's_largest_move_Å": 0.3}, {"top_eV": 0.72, "neighbours_at_the_top_Å": "O 1.88, O 1.97, O 2.07", "next_site_eV": 0.07, "neighbours_there_Å": "O 1.96, O 2.01, O 2.03, O 2.25, O 2.34, O 2.52", "guest_moves_Å": 2.6, "film's_largest_move_Å": 0.5, "lesser_sites_passed": 1}, {"top_eV": 0.85, "neighbours_at_the_top_Å": "O 1.85, O 1.89, O 2.01, O 2.15", "next_site_eV": 0.2, "neighbours_there_Å": "O 1.93, O 1.94, O 2.01, O 2.02", "guest_moves_Å": 7.0, "film's_largest_move_Å": 1.2, "lesser_sites_passed": 5}, {"top_eV": 0.91, "neighbours_at_the_top_Å": "O 1.80, O 1.99, O 2.02", "next_site_eV": 0.09, "neighbours_there_Å": "O 1.91, O 1.98, O 1.99, O 2.24", "guest_moves_Å": 3.2, "film's_largest_move_Å": 0.3}, {"top_eV": 0.91, "neighbours_at_the_top_Å": "O 1.83, O 1.84, O 2.35", "next_site_eV": 0.51, "neighbours_there_Å": "O 1.96, O 1.99, O 2.00, O 2.35", "guest_moves_Å": 4.1, "film's_largest_move_Å": 0.2, "lesser_sites_passed": 2}, {"top_eV": 1.27, "neighbours_at_the_top_Å": "O 1.71, O 1.77, O 1.80", "next_site_eV": 0.2, "neighbours_there_Å": "O 1.93, O 1.94, O 2.01, O 2.02", "guest_moves_Å": 6.5, "film's_largest_move_Å": 0.2, "lesser_sites_passed": 1}], "film's_bonds_changed_at_the_end": {"broken": {"Y–O": 7}, "made": {"Y–O": 3}}, "lasting_change_in_the_film_eV": 0.07}}}, "run_times": ["further relaxations at one charge, in r²SCAN at the searches' cutoff, in our DFT code, 2 runs (111 atoms): 1,668 to 2,300 s each on 8 vCPUs (Intel Xeon).", "a stretch of the search for hops, in r²SCAN at the searches' cutoff, in our DFT code, 4 runs (111 atoms): 2,428 to 7,593 s each on 16 vCPUs (Intel Xeon).", "bands that could complete a lower chain, in r²SCAN at the searches' cutoff, in our DFT code (111 atoms): 25 s on one H100.", "single points in r²SCAN, with the search for lower states, in our DFT code, 6 runs (110 to 111 atoms): 200 to 1,015 s each on 8 vCPUs (AMD EPYC, Intel Xeon).", "single points in r²SCAN, then r²SCAN+rVV10, then PBEsol, with the search for lower states, in our DFT code, 5 runs (111 atoms): 93 to 321 s each on 8 vCPUs (AMD EPYC, Intel Xeon).", "single points in HSE06, then DD-PBE0, with the search for lower states, in our DFT code, 5 runs (111 atoms): 16 to 29 s each on one H100.", "relaxations of the film with the guest taken out, in r²SCAN at the searches' cutoff, in our DFT code, 2 runs (110 atoms): 430 to 998 s each on 4 vCPUs (Intel Xeon).", "single point with r²SCAN, then the RPA, in our DFT code, 2 runs (111 atoms): 40 to 53 s each on one H100."]}